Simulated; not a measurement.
{"formula": "LiMnNpS4", "space_group": "C2/c", "property": "refractive index and optical absorption", "method": {"name": "r²SCAN by independent particles, moved to HSE06's gap, without excitons, local fields, phonons or spin–orbit coupling", "program": "dft", "known_error": "We have no test on magnets, and in our tests on 54 other crystals with direct gaps over 1.2 eV, it missed the refractive index measured below the gap by 3% on average."}, "notes": ["Spin–orbit coupling, which is left out, splits a partly filled f shell, and may change the gap and this spectrum markedly.", "HSE06 can hold up moments and open a false gap in a compound that is really a metal, as many with one d electron or a mixed valence are.", "The onsets share the error of HSE06's gap. We have no test on such magnets, and in our tests on four magnetic dioxides of actinides HSE06 missed the measured gap by 0.3 eV on average.", "Coordinates of k are in the reciprocal axes of the conventional cell.", "The remaining notes are on the crystal's structure and ground state.", "A partly filled 5f shell has several states in r²SCAN, and a calculation can end in one that is up to 0.1 eV per atom above the lowest, with another gap and another ranking of the magnetic orders. An order of the 5f electrons can distort a crystal far more here than it really does: in our tests it strained a cubic one by 3.5%.", "The ground state's moments on neptunium are the spins alone, without the orbital moments that spin–orbit coupling brings. The real moments on neptunium, and their order, may be quite different, or they may vanish.", "r²SCAN puts the filled 5f levels of neptunium too high and the empty ones too low, so the real gap may be much wider than r²SCAN's.", "r²SCAN can choose the wrong magnetic order, or give one to a crystal that really has none."], "caution": "Some of these results are doubtful; see the notes after them.", "values": {"refractive_index_at_long_wavelengths": 3.01, "electronic_permittivity": 9.06, "refractive_index_at_589_nm": 2.35, "refractive_index_at_589_nm_by_polarisation": {"at 3° from c": 1.86, "along b": 2.57, "nearly perpendicular to the bc plane": 2.56}, "birefringence_at_long_wavelengths": 0.272, "birefringence_at_589_nm": 0.711, "abbe_number": null, "onset_of_direct_absorption_at_1_per_μm_eV": 0.97, "onset_above_band_gap_eV": 0.09, "onset_of_direct_absorption_at_10_per_μm_eV": 1.16, "direct_absorption_at_589_nm_per_μm": 19, "efficiency_of_an_ideal_solar_cell_0.5_μm_thick_by_direct_absorption_percent": 27.1}, "structure": {"cell": {"a": 10.723, "b": 10.125, "c": 7.531, "beta": 131.39}, "sites": [["Li", "4e", 0, 0.3814, 0.25], ["Mn", "4a", 0, 0, 0], ["Np", "4c", 0.25, 0.25, 0], ["S", "8f", 0.009, 0.2374, 0.5184], ["S", "8f", 0.2172, 0.0082, 0.4832]], "relaxed_in": "r²SCAN", "starting_structure": "a calculated one from the Alexandria database"}, "ground_state": {"method": "r²SCAN", "program": "dft", "energy_above_hull_meV_per_atom": 34, "magnetic_order": "ferromagnetic", "kind_of_order_is_decided_in_this_method": false}, "notes_on_the_results": {"notes": ["Every transition is moved up by 0.62 eV, which makes the least direct gap 0.97 eV, as in HSE06. The band gap in HSE06 is 0.87 eV, and without phonons nothing is absorbed between the two.", "The transition across r²SCAN's least direct gap, at a point near k = (0.9, 0.04, −0.24), is weak: its Kane energy 2|p|²/m is 0.53 eV, as a mean over polarisations. No transition at that point up to 3.0 eV higher has a mean Kane energy of 1 eV.", "Some polarisation reaches 1 per μm at 0.97 eV, and at 1.08 eV all of them do, a spread of 0.11 eV. The first polarisation lies at 24° from c and the last at 22° from a, 85° apart.", "Up to 8 eV, the mean ε₂, smoothed by 0.1 eV, has peaks of 7.6 at 1.3 eV, 4.6 at 2.0 eV and 7.6 at 4.3 eV.", "Light of 589 nm lies above the direct gap, so the index there is the real part of a complex one, which we haven't tested and which can change fast with the wavelength. The mean index doesn't rise from 656 nm to 486, where it is 2.94 and 2.55, so it has no Abbe number.", "Sunlight (AM1.5G) offers 52.1 mA/cm² above the band gap of 0.87 eV, of which a film 500 nm thick on a mirror, with no reflection at its front, absorbs 50.1 by direct transitions. With only the radiative loss of a perfect absorber with that gap, a film's efficiency would be 27.1%. That is as uncertain as the absorption near the edge.", "The shift exceeds the gap that it corrects, so the strength of the absorption near the edge is uncertain. Where that absorption is strong, the index is uncertain too, even at long wavelengths. In a magnet one shift for all transitions is crude, and those within an ion's own shell, which colour many such crystals, are missing. With Np, spin–orbit coupling could lower the edge by anything from almost nothing to about 1.2 eV, and no value from this spectrum is corrected for that. If p, d or f levels of Np form a band edge, spin–orbit coupling mixes them, which can brighten a weak or forbidden transition, though not one that parity forbids, and can shrink the spread between polarisations. r²SCAN misplaces the f levels of Np, so the transitions from or to them are unreliable.", "The remaining notes are on the crystal's structure and ground state.", "The crystal's relaxation began in space group Imma with 14 atoms in the primitive cell, and didn't keep that symmetry.", "The gap depends on the magnetic order: on the k-points of the final runs in r²SCAN, an order with opposed spins at +12.3 meV per Mn or Np atom has a gap about 0.4 eV wider than the given order's."]}, "run_times": {"this_property": ["HSE06 single point with band energies, with its SCF unconverged, 2 runs (14 atoms, 3×3×3 k-mesh, bands at 8 k-points, spin-polarised): 52 s to 2.6 min each on 16 vCPUs (Intel Xeon).", "PBEsol+U single point, 2 runs (14 atoms, 2×2×2 k-mesh, spin-polarised): 17 s to 3.0 min each on 4 vCPUs (Intel Xeon).", "PBEsol+U search for the lowest filling of the orbitals (14 atoms, 2×2×2 k-mesh, spin-polarised, light settings): 3.4 min on 4 vCPUs (Intel Xeon).", "HSE06 single point with band energies, 3 runs (14 atoms, 3×3×3 k-mesh, spin-polarised): from 4.8 min (bands at 8 k-points) to 16 min (bands at 14 k-points) on 16 vCPUs (Intel Xeon), summing to 28 min.", "r²SCAN single point with independent-particle optics, 2 runs (14 atoms, 5×5×5 k-mesh, spin-polarised): 99 s (1 k-point for the optics, 52 empty bands) and 5.1 min (92 empty bands, k·p interpolation between the k-points) on 16 vCPUs.", "Together these used 11 vCPU-hours."]}}